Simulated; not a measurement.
{"series": "Defects on Si's site in 3C-SiC, at a charge of +2, as scatterers of heat", "what_changes": "the guest", "about": "These values are gathered from the members' own records, and the series may have further members that aren't given here. A pair of members is compared in the methods that have both. The methods disagree on it if two put it in opposite orders, each by more than any stated margin, and it's otherwise too close to tell if one is within that margin. Signs are counted likewise. A percentage is null where the mean size is within the margin. Agreement between methods doesn't show that they're right.", "quantities": [{"quantity": "the thermal resistivity that 1e20 defects per cm³ add at 300 K, in m K/kW", "methods_and_checks": ["Each value is from VASP's force constants in that method, our T-matrix for one defect, and phono3py's Boltzmann equation, with our own sum over the three lowest branches. HSE06 and PBEsol take part of their force constants from r²SCAN, so the three aren't independent. Scattering by free carriers is left out, and for dopants that give them the measured added resistivity is typically four times r²SCAN's. For other impurities r²SCAN's is typically off by a factor of 1.6, either way. Both missed our pass mark of 1.5. Defects nearly always lower the conductivity, so the tally of signs says little here."], "members": [{"member": "a vacancy", "note": "It's rough in every method, for a reason that its own record gives.", "r²SCAN": 4.02, "HSE06": 4.34, "PBEsol": 4.44}, {"member": "Cr", "r²SCAN": 1.8, "HSE06": 1.77, "PBEsol": 2.02}, {"member": "Fe", "r²SCAN": 2.06, "HSE06": 2.33, "PBEsol": 2.24}, {"member": "Ni", "r²SCAN": 2.33, "HSE06": 2.37, "PBEsol": 2.6}, {"member": "Sr", "r²SCAN": 4.28, "HSE06": 4.38, "PBEsol": 6.2}, {"member": "Mo", "r²SCAN": 3.47, "HSE06": 3.43, "PBEsol": 3.85}, {"member": "Pd", "r²SCAN": 3.37, "HSE06": 3.38, "PBEsol": 3.69}, {"member": "Ba", "r²SCAN": 4.47, "HSE06": 4.44, "PBEsol": 5.03}, {"member": "W", "r²SCAN": 5.25, "HSE06": 5.16, "PBEsol": 5.62}, {"member": "Pt", "r²SCAN": 4.56, "HSE06": 4.5, "PBEsol": 4.84}], "agreement": {"all methods": {"on_each_member's_sign": {"agree": 10, "disagree": 0}, "on_each_pair's_order": {"agree": 41, "disagree": 4}}, "HSE06 against r²SCAN": {"on_each_member's_sign": {"agree": 10, "disagree": 0}, "on_each_pair's_order": {"agree": 45, "disagree": 0}, "mean_difference": 0.049, "mean_absolute_difference_as_percent_of_the_mean_size": 2.8, "mean_absolute_difference_in_changes_between_members_as_percent_of_their_mean_size": 11.1}, "PBEsol against r²SCAN": {"on_each_member's_sign": {"agree": 10, "disagree": 0}, "on_each_pair's_order": {"agree": 41, "disagree": 4}, "mean_difference": 0.492, "mean_absolute_difference_as_percent_of_the_mean_size": 13.8, "mean_absolute_difference_in_changes_between_members_as_percent_of_their_mean_size": 30.6}}}, {"quantity": "the fall in the conductivity, as a mean over directions, at 300 K with 1e20 defects per cm³, in per cent", "methods_and_checks": ["Each value is from VASP's force constants in that method, our T-matrix for one defect, and phono3py's Boltzmann equation, with our own sum over the three lowest branches. HSE06 and PBEsol take part of their force constants from r²SCAN, so the three aren't independent. Scattering by free carriers is left out, and for dopants that give them the measured added resistivity is typically four times r²SCAN's. For other impurities r²SCAN's is typically off by a factor of 1.6, either way. Both missed our pass mark of 1.5. Defects nearly always lower the conductivity, so the tally of signs says little here."], "members": [{"member": "a vacancy", "note": "It's rough in every method, for a reason that its own record gives.", "r²SCAN": 65.7, "HSE06": 69.2, "PBEsol": 67.3}, {"member": "Cr", "r²SCAN": 46.2, "HSE06": 47.8, "PBEsol": 48.3}, {"member": "Fe", "r²SCAN": 49.5, "HSE06": 54.6, "PBEsol": 50.9}, {"member": "Ni", "r²SCAN": 52.7, "HSE06": 55.1, "PBEsol": 54.6}, {"member": "Sr", "r²SCAN": 67.1, "HSE06": 69.4, "PBEsol": 74.1}, {"member": "Mo", "r²SCAN": 62.3, "HSE06": 64.0, "PBEsol": 64.0}, {"member": "Pd", "r²SCAN": 61.7, "HSE06": 63.6, "PBEsol": 63.0}, {"member": "Ba", "r²SCAN": 68.1, "HSE06": 69.7, "PBEsol": 69.9}, {"member": "W", "r²SCAN": 71.5, "HSE06": 72.7, "PBEsol": 72.2}, {"member": "Pt", "r²SCAN": 68.5, "HSE06": 70.0, "PBEsol": 69.1}], "agreement": {"margin": 1.0, "all methods": {"on_each_member's_sign": {"agree": 10, "disagree": 0}, "on_each_pair's_order": {"agree": 36, "disagree": 2, "too_close_to_tell": 7}}, "HSE06 against r²SCAN": {"on_each_member's_sign": {"agree": 10, "disagree": 0}, "on_each_pair's_order": {"agree": 37, "disagree": 0, "too_close_to_tell": 8}, "mean_difference": 2.28, "mean_absolute_difference_as_percent_of_the_mean_size": 3.7, "mean_absolute_difference_in_changes_between_members_as_percent_of_their_mean_size": 12.1}, "PBEsol against r²SCAN": {"on_each_member's_sign": {"agree": 10, "disagree": 0}, "on_each_pair's_order": {"agree": 40, "disagree": 2, "too_close_to_tell": 3}, "mean_difference": 2.01, "mean_absolute_difference_as_percent_of_the_mean_size": 3.3, "mean_absolute_difference_in_changes_between_members_as_percent_of_their_mean_size": 15.7}}}, {"quantity": "the guest's mean stiffness against being moved alone, as a change in per cent from that of the atom that it replaces", "methods_and_checks": ["Each value is from VASP's force constants in that method, our T-matrix for one defect, and phono3py's Boltzmann equation, with our own sum over the three lowest branches. HSE06 and PBEsol take part of their force constants from r²SCAN, so the three aren't independent. Scattering by free carriers is left out, and for dopants that give them the measured added resistivity is typically four times r²SCAN's. For other impurities r²SCAN's is typically off by a factor of 1.6, either way. Both missed our pass mark of 1.5."], "members": [{"member": "Cr", "r²SCAN": 14.0, "HSE06": 15.0, "PBEsol": 17.0}, {"member": "Fe", "r²SCAN": -17.0, "HSE06": -30.0, "PBEsol": -8.0}, {"member": "Ni", "r²SCAN": -36.0, "HSE06": -39.0, "PBEsol": -35.0}, {"member": "Sr", "r²SCAN": -54.0, "HSE06": -56.0, "PBEsol": -56.0}, {"member": "Mo", "r²SCAN": 28.0, "HSE06": 29.0, "PBEsol": 30.0}, {"member": "Pd", "r²SCAN": -38.0, "HSE06": -39.0, "PBEsol": -36.0}, {"member": "Ba", "r²SCAN": -48.0, "HSE06": -50.0, "PBEsol": -49.0}, {"member": "W", "r²SCAN": 50.0, "HSE06": 51.0, "PBEsol": 51.0}, {"member": "Pt", "r²SCAN": -25.0, "HSE06": -23.0, "PBEsol": -22.0}], "agreement": {"margin": 2.0, "all methods": {"on_each_member's_sign": {"agree": 9, "disagree": 0}, "on_each_pair's_order": {"agree": 34, "disagree": 1, "too_close_to_tell": 1}}, "HSE06 against r²SCAN": {"on_each_member's_sign": {"agree": 9, "disagree": 0}, "on_each_pair's_order": {"agree": 34, "disagree": 1, "too_close_to_tell": 1}, "mean_difference": -1.78, "mean_absolute_difference_as_percent_of_the_mean_size": 8.4, "mean_absolute_difference_in_changes_between_members_as_percent_of_their_mean_size": 10.6}, "PBEsol against r²SCAN": {"on_each_member's_sign": {"agree": 9, "disagree": 0}, "on_each_pair's_order": {"agree": 35, "disagree": 0, "too_close_to_tell": 1}, "mean_difference": 2.0, "mean_absolute_difference_as_percent_of_the_mean_size": 7.7, "mean_absolute_difference_in_changes_between_members_as_percent_of_their_mean_size": 8.0}}}]}